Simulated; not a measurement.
{"formula": "MoS2", "space_group": "P-6m2", "property": "one free layer's structure and bands, and the energy to peel it off the crystal", "method": {"name": "r²SCAN+rVV10, with HSE06 for the gap that is marked so", "program": "dft", "known_error": "In our tests its exfoliation energies lay within the wide scatter of measurements for three crystals and 35% under the one measurement for a fourth, the gaps of 11 monolayers were on average a fifth narrower than tunnelling spectra give on a substrate (which itself narrows them), and the ionisation energies of three dichalcogenides were within 0.15 eV of the usual values on a substrate, so that with the narrow gaps their affinities came out 0.4 to 0.6 eV too large, while wide-gap BN's ionisation energy was 1.5 eV too small. Those tests were all without HSE06."}, "notes": ["The layer's values leave out spin–orbit coupling.", "The shortest contact between the crystal's layers is S–S.", "The layer was relaxed with about 14 Å of vacuum between its images, keeping its symmetry, and wasn't tested for distortions or unstable vibrations. Its cell is converged to about 0.3% by its stress, with any steps made between relaxations in fixed cells.", "The space group and the ground state are the bulk crystal's, as are the sizes of the errors in the later notes, though their warnings about the method hold for the layer too.", "The remaining notes are on the crystal's structure and ground state.", "The gap in r²SCAN+rVV10 is typically 20 to 30% too narrow, by our tests."], "caution": "Some of these results are doubtful; see the notes after them.", "values": {"exfoliation_energy_meV_per_Å2": 14.3, "exfoliation_energy_meV_per_atom": 41, "exfoliation_energy_from_a_better_stacking_meV_per_Å2": 22.6, "layer_band_gap_eV": 1.78, "layer_gap_is_direct": null, "layer_least_direct_gap_eV": 1.81, "layer_least_direct_gap_at": "K", "layer_band_gap_hse06_eV": 2.16, "layer_ionisation_energy_eV": 6.17, "layer_electron_affinity_eV": 4.39, "layer_magnetic_order": "none", "layer_thickness_between_outermost_nuclei_Å": 3.11, "layer_strain_when_freed_percent": 0.0, "layer_spacing_in_the_crystal_Å": 6.81, "shortest_contact_between_layers_Å": 3.7}, "structure": {"free_layer": {"layer_group_in_its_standard_setting": "p-6m2", "cell": {"a": 3.171, "b": 3.171, "gamma": 120.0}, "columns": ["element", "x", "y", "height_Å"], "atoms": [["Mo", 0.0, 0.0, 0.0], ["S", 0.6667, 0.3333, -1.556], ["S", 0.6667, 0.3333, 1.556]], "relaxed_in": "r²SCAN+rVV10"}, "bulk_crystal": {"cell": {"a": 3.171, "c": 6.81}, "sites": [["Mo", "1a", 0, 0, 0], ["S", "2h", "1/3", "2/3", 0.2285]], "relaxed_in": "r²SCAN+rVV10", "starting_structure": "a calculated one from the Alexandria database"}}, "ground_state": {"method": "r²SCAN+rVV10", "program": "dft", "energy_above_hull_meV_per_atom": 25, "magnetic_order": "none"}, "notes_on_the_results": {"notes": ["By an estimate from runs of rigid layers, the crystal would gain 8.3 meV/Å² by sliding its layers to another stacking.", "The layer's gap comes out indirect, with its valence top at Γ and its conduction bottom at K, but by under 0.1 eV, too little for the method to settle.", "In HSE06, by the DFT code, at the same positions and without spin–orbit coupling, the layer's gap is 2.16 eV, direct or nearly so. The crystal's gap in HSE06 is 1.76 eV.", "The remaining notes are on the crystal's structure and ground state.", "The crystal lies 25 meV per atom above another structure of this formula, a measured one (COD 1531960) in space group P6_3/mmc."]}, "run_times": {"this_property": ["r²SCAN+rVV10 single point, 18 runs (3 atoms): from 4 s to 10 s (both of those: 196 k-points) on 4 vCPUs (AMD EPYC), summing to 2.1 min.", "r²SCAN+rVV10 relaxation in a fixed cell, 2 runs (3 atoms, 49 k-points, cell with vacuum): 7 s (2 steps) and 9 s (4 steps) on 4 vCPUs (AMD EPYC).", "r²SCAN+rVV10 single point with band energies, 2 runs (3 atoms, 49 k-points, cell with vacuum): 8 s (bands at 15 k-points) and 17 s (bands at 67 k-points) on 4 vCPUs (AMD EPYC).", "HSE06 single point with band energies, 2 runs (3 atoms): 11 s (324 k-points, bands at 1 k-point) and 19 s (98 k-points, bands at 4 k-points, cell with vacuum) on 16 vCPUs (AMD EPYC).", "Together these used 19 vCPU-minutes."]}}